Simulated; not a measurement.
{"formula": "NiSn2F6", "space_group": "C2/c", "property": "lattice thermal conductivity", "of": {"temperature_K": 300}, "method": {"name": "harmonic phonons by finite displacements in r²SCAN+U", "program": "Our DFT code for the forces and phonopy 4.13 for the interpolation, with our own scripts for the force constants and sums", "known_error": "In our tests of r²SCAN, 11 of 136 crystals with a measured structure had an imaginary mode, and in 7 crystals whose lowest mode was at 20i to 73i cm⁻¹, VASP's lay within 9 cm⁻¹ of it."}, "notes": ["Wavevectors q are in the reciprocal axes of the conventional cell. After ≡ comes the shortest equivalent one.", "The values leave out spin–orbit coupling.", "The remaining notes are on the crystal's structure and ground state.", "In our tests on five chlorides and bromides, the gap in r²SCAN with a U was up to 1.5 eV too narrow. We have tested no fluoride, whose gap may be several eV too narrow.", "r²SCAN+U can choose the wrong magnetic order, or give one to a crystal that really has none."], "structure": {"cell": {"a": 9.562, "b": 11.498, "c": 5.409, "beta": 105.03}, "sites": [["Ni", "4e", 0, 0.0676, 0.25], ["Sn", "8f", 0.157, 0.3727, 0.1206], ["F", "8f", 0.0957, 0.389, 0.4669], ["F", "8f", 0.118, 0.0561, 0.6174], ["F", "8f", 0.1282, 0.1933, 0.175]], "relaxed_in": "r²SCAN+U (U = 2.4 eV on Ni)", "starting_structure": "a calculated one from the Alexandria database"}, "values": {"conductivity_W_per_m_K": null}, "ground_state": {"method": "r²SCAN+U", "program": "our DFT code", "energy_above_hull_meV_per_atom": 81, "magnetic_order": "antiferromagnetic"}, "notes_on_the_results": {"notes": ["No conductivity was calculated, since the Boltzmann equation needs every phonon to be real.", "There are imaginary modes at 2 of the 6 wavevectors that were calculated. The lowest calculated mode is 48i cm⁻¹ at the zone-boundary point q = (1, 0, 0) ≡ (0, 1, 0). It has 70% of its kinetic energy on F, 18% on Ni and 12% on Sn. F moves furthest. So the crystal would distort at 0 K, unless zero-point motion prevents it. Heat can make such a structure stable, which harmonic phonons can't show."]}, "run_times": {"this_property": ["Our DFT code, r²SCAN+U single point (18 atoms, 40 k-points, spin-polarised): 53 s on 4 vCPUs (AMD EPYC).", "Our DFT code, r²SCAN+U single point, 124 runs (spin-polarised): from 9 s (18 atoms, 40 k-points) to 50 s (36 atoms, 20 k-points) on 16 vCPUs (AMD EPYC), summing to 67 min.", "Our DFT code, PBEsol+U single point (18 atoms, 36 k-points, spin-polarised): 30 s on 4 vCPUs (AMD EPYC).", "Our DFT code, PBEsol+U relaxation, 3 runs (18 atoms, spin-polarised): from 16 s (36 k-points, 4 steps) to 30 s (144 k-points, 2 steps) on 16 vCPUs (AMD EPYC), summing to 65 s.", "Our DFT code, PBEsol+U single point with band energies, 3 runs (18 atoms, 144 k-points, spin-polarised): from 24 s (bands at 36 k-points) to 38 s (bands at 92 k-points) on 16 vCPUs (AMD EPYC), summing to 88 s.", "Our DFT code, PBEsol+U DFPT permittivity and Born charges with their ground state (18 atoms, 36 k-points, further k-points of its own for the field's response, spin-polarised): 45 s on 16 vCPUs (AMD EPYC).", "phonopy, phonon spectrum and thermal properties from given force constants (18 atoms): 6 s on 4 vCPUs (AMD EPYC).", "phonopy, phonon density of states from given force constants (18 atoms): 3 s on 4 vCPUs (AMD EPYC).", "Together these used 19 vCPU-hours."]}}